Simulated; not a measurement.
{"formula": "AgMo6Se4S4", "space_group": "P1", "property": "orbital make-up of the electronic states", "method": {"name": "r²SCAN, with Löwdin's projections of the states", "program": "our DFT code", "known_error": "In our tests on 61 crystals, our DFT code and VASP agreed within 0.05 eV on a centre and 1 point on a share nine times in ten, but another choice of orbitals often changes a share by 10 to 60% of itself, and typically moves a centre by 0.1 eV, or by 0.3 for an early metal's d and 0.7 for a metal's p."}, "notes": ["Our DFT code projects the states on free atoms' orbitals, made orthogonal by Löwdin's method, and our own script averages over energy, so counts and shares are approximate.", "A shell's centre is the mean energy of the middle 80% of its filled states, over all its element's atoms, and its marks are the means around their 10% and 90% points. Its count includes its share of the bonds, so a formally empty shell has one too.", "Energies are from the Fermi level, and states are counted down to −12 eV, or −17 for Mo 4d, Se 4p and S 3p. A shell may have gaps between its marks, so its centre is a mean and needn't be a level. Weight in a distant band can pull a mark far out, and the centre too.", "Densities of states are of both spins, and are converged to about 5%, except beside narrow peaks and in dips. Those at the Fermi level are averaged over about 0.1 eV, so beside a steep edge they take in its tail.", "The rest of the states lies in shells that aren't named, such as most elements' outer s, or in no orbital, as between the atoms. Most metals' empty p shells aren't projected on, so their neighbours' counts and shares take in part of that weight.", "These states are calculated without spin–orbit coupling, which would split Se 4p."], "structure": {"cell": {"a": 6.689, "b": 6.644, "c": 6.721, "alpha": 91.88, "beta": 93.99, "gamma": 92.28}, "sites": [["Ag", "1a", 0, 0, 0], ["Mo", "1a", 0.2696, 0.4348, 0.4904], ["Mo", "1a", 0.4585, 0.1166, 0.6346], ["Mo", "1a", 0.4953, 0.472, 0.8509], ["Mo", "1a", 0.5942, 0.2907, 0.3149], ["Mo", "1a", 0.6339, 0.6369, 0.5373], ["Mo", "1a", 0.8205, 0.3245, 0.6822], ["Se", "1a", 0.2603, 0.1029, 0.2923], ["Se", "1a", 0.4184, 0.6217, 0.206], ["Se", "1a", 0.7873, 0.9999, 0.4699], ["Se", "1a", 0.8369, 0.6503, 0.8839], ["S", "1a", 0.1848, 0.2743, 0.7995], ["S", "1a", 0.327, 0.7505, 0.6875], ["S", "1a", 0.6507, 0.1575, 0.9573], ["S", "1a", 0.9095, 0.4804, 0.3718]], "relaxed_in": "r²SCAN", "starting_structure": "a calculated one from the Alexandria database"}, "values": {"filled_shells": {"Ag 4d": {"electrons_per_atom": 9.8, "centre_eV": -3.95, "lower_mark_eV": -5.4, "upper_mark_eV": -2.4}, "Mo 4d": {"electrons_per_atom": 5.2, "centre_eV": -2.6, "lower_mark_eV": -6.7, "upper_mark_eV": -0.4}, "Se 4p": {"electrons_per_atom": 4.4, "centre_eV": -3.24, "lower_mark_eV": -5.5, "upper_mark_eV": -1.1}, "S 3p": {"electrons_per_atom": 4.5, "centre_eV": -4.0, "lower_mark_eV": -5.9, "upper_mark_eV": -1.3}}, "states_at_the_fermi_level_per_eV_per_atom": 0.55, "mean_states_per_eV_per_atom_in_ranges_from_the_fermi_level": {"−1.5 to 0 eV": 0.71, "−0.3 to 0 eV": 0.82, "0 to 0.3 eV": 0.52, "0 to 1.5 eV": 0.13}, "shares_at_the_fermi_level_percent": {"Mo 4d": 65, "S 3p": 16, "Se 4p": 14, "Ag 4d": 1, "the rest": 4}, "states_at_the_fermi_level_per_eV_per_atom_of_its_element": {"Ag 4d": 0.11, "Mo 4d": 0.89, "Se 4p": 0.28, "S 3p": 0.32}}, "ground_state": {"method": "r²SCAN", "program": "our DFT code", "energy_above_hull_meV_per_atom": 45, "magnetic_order": "none"}, "notes_on_the_results": {"notes": ["Within 1.5 eV of the Fermi level the density of states, per eV and atom and averaged over about 0.1 eV, is highest (0.94) at −1.20 eV. Unaveraged, it is under 0.002, as in a gap or a very light band, from about +0.63 to +1.58 eV."]}, "run_times": {"this_property": ["Our DFT code, r²SCAN single point with density of states (15 atoms, 6×6×6 k-mesh, 10×10×10 k-mesh for the density of states): 4.0 min on 16 vCPUs (Intel Xeon)."]}}